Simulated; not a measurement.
{"formula": "Te", "space_group": "P3_121", "property": "relaxed structure and ground state", "method": {"name": "BLYP", "program": "dft", "in_general": "The crystal is relaxed with density functional theory in a plane-wave PAW code, using BLYP, a GGA functional, with spin. DFT starts from a learned potential's guess (PET-MAD or PET-OMat) where that lies near the starting structure, and from the starting structure too where the guess goes far. A few collinear magnetic orders are tried wherever a moment survives, and the relaxation keeps the starting symmetry unless such an order lowers it. All this is at 0 K, for perfectly ordered crystals, without zero-point energy, spin–orbit coupling, a Hubbard U or long-range dispersion forces.", "caveats": ["Spin–orbit coupling, which is left out, may narrow this gap. In our tests on 257 tellurides, pooled over methods from PBE and r²SCAN to hybrids and G₀W₀, it took 0.2 eV off the gap in the median, and up to 0.6."]}, "caution": "Some of these results are doubtful; see the notes after them.", "values": {"volume_Å3_per_atom": 46.77, "density_g_per_cm3": 4.53, "formation_energy_eV_per_atom": 0.0, "band_gap_eV": 0.8, "least_direct_gap_eV": 0.93, "magnetic_order": "none"}, "structure": {"cell": {"a": 5.234, "c": 5.914}, "sites": [["Te", "3a", 0.2246, 0, "1/3"]], "relaxed_in": "BLYP", "starting_structure": "a measured one from the Crystallography Open Database", "before_relaxation": {"space_group": "P3_121", "cell": {"a": 4.457, "c": 5.929}, "sites": [["Te", "3a", 0.2633, 0, "1/3"]]}}, "measured": ["Measured at an unlisted temperature: a = 4.457 Å and c = 5.929 Å (Cherin and Unger, Acta Crystallographica 23, 670, 1967; COD 2310839). The relaxed volume is 37.6% larger. In the measured cell, the relaxed fractional coordinates put every atom within 0.18 Å of its measured place."], "notes_on_the_results": {"notes": ["Relaxed Te: space group P3_121, 3 atoms in the primitive cell, 46.77 Å³ per atom, 4.53 g/cm³", "Neighbours: Te has 2 Te at 2.83 Å (103° apart).", "The strongest bonds, judged by their lengths, form chains, and the shortest contact between those is Te–Te at 4.12 Å.", "Formation energy: 0.000 eV per atom, from trigonal Te (space group P3_121).", "Magnetism: no moments survive from a start with parallel spins.", "Band gap (BLYP): 0.80 eV, indirect, from L to H. The least direct gap is 0.93 eV, at a point near k = (0.3, 0.34, 0.49). Spin–orbit coupling, which is left out, may narrow this gap. In our tests on 257 tellurides, pooled over methods from PBE and r²SCAN to hybrids and G₀W₀, it took 0.2 eV off the gap in the median, and up to 0.6. Here k is in the reciprocal axes of the conventional cell."], "on_the_method": {"caveats": ["Its layers, chains or molecules are all but unbound in this functional, so its volume probably depends on where the relaxation stopped."]}}, "run_times": {"this_calculation": ["BLYP single point (3 atoms, 100 k-points, spin-polarised): 4 s on 4 vCPUs (AMD EPYC).", "BLYP relaxation, 3 runs (3 atoms): from 10 s (240 k-points, 10 steps) to 13 s (336 k-points, 8 steps) on 4 vCPUs (Intel Xeon), summing to 33 s.", "BLYP single point with band energies, 4 runs (3 atoms, 100 k-points): from 5 s (bands at 21 k-points) to 8 s (bands at 54 k-points) on 4 vCPUs (Intel Xeon), summing to 27 s.", "Together these used 4.3 vCPU-minutes."]}}